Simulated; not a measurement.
{"formula": "K2SrI2Br2", "space_group": "C2/m", "property": "refractive index and optical absorption", "method": {"name": "r²SCAN+rVV10 by independent particles, moved to HSE06's gap, without excitons, local fields, phonons or spin–orbit coupling", "program": "dft", "known_error": "In our tests on 54 crystals with direct gaps over 1.2 eV, it missed the refractive index measured below the gap by 3% on average, while Abbe numbers were about a quarter too high, and absorption near the edge was often only half the measured."}, "notes": ["If p, d or f levels of I form a band edge, spin–orbit coupling mixes them, which can brighten a weak or forbidden transition, though not one that parity forbids, and can shrink the spread between polarisations.", "The onsets rest on HSE06's gap, which is too narrow in such halides, and leave out excitons, which lower a real edge and so take back part of that error. In our tests on five, that gap lay from 1.5 eV under the measured edge of absorption to 0.3 above it.", "Coordinates of k are in the reciprocal axes of the conventional cell.", "The remaining notes are on the crystal's structure and ground state.", "The gap of a halide in r²SCAN+rVV10 is typically 25 to 35% too narrow, by our tests.", "With spin–orbit coupling a gap in r²SCAN+rVV10 is usually too narrow, so it needn't be nearer the real one than the gap without."], "caution": "Some of these results are doubtful; see the notes after them.", "values": {"refractive_index_at_long_wavelengths": 1.78, "electronic_permittivity": 3.17, "refractive_index_at_589_nm": 1.82, "refractive_index_at_589_nm_by_polarisation": {"along b": 1.81, "at 16° from a": 1.81, "at 13° from c": 1.85}, "birefringence_at_long_wavelengths": 0.033, "birefringence_at_589_nm": 0.038, "abbe_number": 29, "onset_of_direct_absorption_at_1_per_μm_eV": 4.99, "onset_above_band_gap_eV": 0.33, "onset_of_direct_absorption_at_10_per_μm_eV": 5.76, "direct_absorption_at_589_nm_per_μm": 0, "efficiency_of_an_ideal_solar_cell_0.5_μm_thick_by_direct_absorption_percent": 0.0}, "structure": {"cell": {"a": 13.691, "b": 4.505, "c": 9.712, "beta": 118.79}, "sites": [["K", "4i", 0.3485, 0, 0.3089], ["Sr", "2a", 0, 0, 0], ["I", "4i", 0.0803, 0, 0.3702], ["Br", "4i", 0.3339, 0, 0.9377]], "relaxed_in": "r²SCAN+rVV10", "starting_structure": "a calculated one from the Alexandria database"}, "ground_state": {"method": "r²SCAN+rVV10", "program": "dft", "energy_above_hull_meV_per_atom": 37, "magnetic_order": "none"}, "notes_on_the_results": {"notes": ["Every transition is moved up by 0.52 eV, which makes the least direct gap 4.81 eV, as in HSE06. The band gap in HSE06 is 4.66 eV, and without phonons nothing is absorbed between the two.", "The transition across r²SCAN+rVV10's least direct gap, at the zone-boundary point k = (1, 0, 0), is forbidden or nearly so: its Kane energy 2|p|²/m is under 0.01 eV. The first transition at that point whose mean Kane energy is 1 eV or more lies 1.71 eV higher.", "Some polarisation reaches 1 per μm at 4.92 eV, and at 5.41 eV all of them do, a spread of 0.48 eV. The first polarisation lies along b and the last at 47° from c, 90° apart.", "Up to 12 eV, the mean ε₂, smoothed by 0.1 eV, has a peak of 5.9 at 7.6 eV.", "Spin–orbit coupling, which is left out, narrows the least direct gap by 0.29 eV, and may move the onsets by as much."]}, "run_times": {"this_property": ["HSE06 single point with band energies (7 atoms, 24 k-points, bands at 4 k-points): 10 s on 16 vCPUs (Intel Xeon).", "r²SCAN+rVV10 single point with independent-particle optics (7 atoms, 72 k-points, 36-point k-mesh for the optics, 88 bands, k·p interpolation between the k-points): 84 s on 4 vCPUs (Intel Xeon).", "r²SCAN+rVV10 single point with independent-particle optics (7 atoms, 72 k-points, 1 k-point for the optics, 26 empty bands): 31 s on 4 vCPUs (Intel Xeon).", "Together these used 10 vCPU-minutes."]}}